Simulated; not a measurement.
{"guest": "Ti", "face": "Rh(110)", "about": "Ti in place of Rh, from the face inwards. That bears on whether it gathers at the face of a growing film of Rh, or is buried in it.", "method": "Plane-wave PAW DFT in VASP 6.6.1, with its usual datasets at 450 eV. rev-vdW-DF2 made the structures, from the proposals of the learned potential PET-MAD. RPBE, BEEF-vdW and r²SCAN+rVV10 are single points on those, with all lengths scaled to each one's own lattice. The face is an ideal one, in a small cell with no other defect, and energies are electronic unless they say otherwise. The slab is Rh48, 9.3 Å thick with its lowest 12 atoms held, in a cell of 0.61 nm² by 22.9 Å. Its k-mesh is 3×3 for structures and 4×4 shifted for energies, which are extrapolated from a Gaussian smearing of 0.2 eV, and have a dipole correction. The slab's runs have no spin, and each state was tested for a magnet from one start in rev-vdW-DF2. Against rev-vdW-DF2's, lengths are +1.2% in RPBE, +1.2% in BEEF-vdW, -0.3% in r²SCAN+rVV10. The guest is counted from solid Ti, and the atom that it replaces from solid Rh.", "search": "One Rh atom was replaced in each of 4 of its planes. At each site, PET-MAD relaxed 32 starts up to 1.5 Å off the site, and DFT the lowest one or two that stayed within 2.4 Å of it and left the other atoms on theirs. Any structure in which whole planes of the film had slid was set aside, even if lower, since these values are for the unfaulted film. The guest may be lower between the atoms, on top of the face, or where a neighbour has filled the site, none of which is sought here, and nor is any barrier.", "known_errors": ["Our check against measurements, mostly quoted ones, had only lone atoms in pure metals, with no halogen and only two on a lattice site. It added the interstitials' zero-point energies. For the deepest H's energy against the enthalpy of solution in the bulk, in 14 cases (H), rev-vdW-DF2 was off by a mean 0.11 eV (24% of their mean size), and by 21% in the changes between them, which met our mark. The first figure is 42% in RPBE, 52% in BEEF-vdW and 23% in r²SCAN+rVV10. For the face's state against the deepest, beside the enthalpy of segregation, in 15 cases (C, S, Si and H), rev-vdW-DF2 was off by a mean 0.29 eV (23% of their mean size), and by 56% in the changes between them, which missed our mark. The first figure is 25% in RPBE, 25% in BEEF-vdW and 30% in r²SCAN+rVV10. Those on a lattice site were off by 0.70 eV (50%) and 0.75 eV (79%), against measurements that we had marked beforehand as weak.", "In random samples, the differences between a case's states and tops moved by a mean 0.01 eV (1% of their mean size) and at most 0.10 eV, in 174 cases, with two more k-points each way in rev-vdW-DF2. Lone atoms' formation energies then moved by a mean 0.01 eV (1% of their mean size) and at most 0.14 eV, in 171 cases. The Bader charges' grid wasn't tested.", "Our DFT code, a second code with its own datasets, differed on the energies between states and tops by a mean 0.02 eV (1% of their mean size) and at most 0.14 eV, in 122 cases, and in r²SCAN+rVV10 by a mean 0.02 eV (1% of their mean size) and at most 0.15 eV, in 122 cases. It didn't repeat the formation energies.", "On lattice sites, a larger slab moved those differences in rev-vdW-DF2 by a mean 0.11 eV (13% of their mean size) and at most 0.53 eV, in 18 cases, and the formation energies by a mean 0.09 eV (5% of their mean size) and at most 0.59 eV, in 20 cases.", "Between the atoms, a larger slab moved those differences in rev-vdW-DF2 by a mean 0.08 eV (4% of their mean size) and at most 0.37 eV, in 9 cases, and the formation energies by a mean 0.05 eV (4% of their mean size) and at most 0.20 eV, in 9 cases.", "With three times the starts, on the same potential, 1 of 119 states and 1 of 15 tops were new or over 0.05 eV lower."], "sites": [{"site_under_the_outermost_atoms_Å": 0.0, "the_guest_lies": "in the site", "formation_energy_eV": {"rev-vdW-DF2": -2.47, "RPBE": -2.26, "BEEF-vdW": -2.27, "r²SCAN+rVV10": -2.62, "range": "0.36 eV, 15% of their mean size", "signs": "agree"}, "energy_over_that_at_5.2_Å_eV": {"rev-vdW-DF2": 0.02, "RPBE": 0.17, "BEEF-vdW": 0.19, "r²SCAN+rVV10": 0.03, "range": "0.17 eV, 166% of their mean size", "signs": "too near zero to tell"}, "in_rev-vdW-DF2": {"move_off_the_site_Å": 0.03, "height_over_the_clean_face's_outermost_atoms_Å": -0.03, "nearest_neighbours_Å": {"Rh": [2.52, 2.56, 2.56, 2.57, 2.57, 2.69, 2.69]}, "bader_charge_e": 1.29, "largest_move_of_a_film_atom_Å": 0.05, "it_and_its_neighbours_Å": "Ti 0.00 0.00 -0.03; Rh 0.00 0.00 -2.56; Rh -1.33 -1.88 -1.16; Rh 1.33 1.88 -1.16; Rh 2.22 -0.62 -1.17; Rh -2.22 0.62 -1.18; Rh 0.90 -2.53 0.02; Rh -0.90 2.53 0.02"}}, {"site_under_the_outermost_atoms_Å": 1.2, "the_guest_lies": "in the site", "formation_energy_eV": {"rev-vdW-DF2": -2.66, "RPBE": -2.56, "BEEF-vdW": -2.59, "r²SCAN+rVV10": -2.85, "range": "0.29 eV, 11% of their mean size", "signs": "agree"}, "energy_over_that_at_5.2_Å_eV": {"rev-vdW-DF2": -0.17, "RPBE": -0.13, "BEEF-vdW": -0.13, "r²SCAN+rVV10": -0.2, "range": "0.07 eV, 44% of their mean size", "signs": "agree"}, "in_rev-vdW-DF2": {"move_off_the_site_Å": 0.06, "height_over_the_clean_face's_outermost_atoms_Å": -1.14, "nearest_neighbours_Å": {"Rh": [2.58, 2.58, 2.58, 2.58, 2.68, 2.68, 2.73, 2.73, 2.74, 2.74, 2.78]}, "bader_charge_e": 1.38, "largest_move_of_a_film_atom_Å": 0.05, "it_and_its_neighbours_Å": "Ti 0.00 0.00 -1.14; Rh -1.34 -1.87 0.03; Rh 1.34 1.87 0.03; Rh 2.22 -0.61 0.02; Rh -2.22 0.61 0.02; Rh 0.89 -2.52 -1.21; Rh -0.89 2.52 -1.21; Rh 1.35 1.90 -2.57; Rh -1.35 -1.90 -2.57; Rh 2.24 -0.63 -2.57; Rh -2.24 0.63 -2.57; Rh 0.00 0.00 -3.92"}}, {"site_under_the_outermost_atoms_Å": 4.0, "the_guest_lies": "in the site", "formation_energy_eV": {"rev-vdW-DF2": -2.58, "RPBE": -2.51, "BEEF-vdW": -2.54, "r²SCAN+rVV10": -2.75, "range": "0.24 eV, 9% of their mean size", "signs": "agree"}, "energy_over_that_at_5.2_Å_eV": {"rev-vdW-DF2": -0.09, "RPBE": -0.09, "BEEF-vdW": -0.08, "r²SCAN+rVV10": -0.1, "range": "0.02 eV, of values near zero", "signs": "agree"}, "in_rev-vdW-DF2": {"move_off_the_site_Å": 0.05, "height_over_the_clean_face's_outermost_atoms_Å": -3.9, "nearest_neighbours_Å": {"Rh": [2.66, 2.66, 2.66, 2.66, 2.67, 2.67, 2.68, 2.68, 2.68, 2.68, 2.68, 2.7]}, "bader_charge_e": 1.4, "largest_move_of_a_film_atom_Å": 0.06, "it_and_its_neighbours_Å": "Ti 0.00 0.00 -3.90; Rh 0.89 -2.51 -3.94; Rh -0.89 2.51 -3.94; Rh 1.34 1.89 -5.22; Rh -1.34 -1.89 -5.22; Rh 2.23 -0.63 -5.22; Rh -2.23 0.63 -5.22; Rh 1.35 1.90 -2.58; Rh -1.35 -1.90 -2.58; Rh -2.25 0.63 -2.58; Rh 2.25 -0.63 -2.58; Rh 0.00 0.00 -1.22; Rh 0.00 0.00 -6.61"}}, {"site_under_the_outermost_atoms_Å": 5.2, "the_guest_lies": "in the site", "formation_energy_eV": {"rev-vdW-DF2": -2.49, "RPBE": -2.42, "BEEF-vdW": -2.46, "r²SCAN+rVV10": -2.65, "range": "0.23 eV, 9% of their mean size", "signs": "agree"}, "in_rev-vdW-DF2": {"move_off_the_site_Å": 0.03, "height_over_the_clean_face's_outermost_atoms_Å": -5.26, "nearest_neighbours_Å": {"Rh": [2.65, 2.65, 2.66, 2.66, 2.66, 2.66, 2.66, 2.67, 2.69, 2.69, 2.7, 2.7]}, "bader_charge_e": 1.39, "largest_move_of_a_film_atom_Å": 0.04, "it_and_its_neighbours_Å": "Ti 0.00 0.00 -5.26; Rh -1.34 -1.88 -3.96; Rh 1.34 1.88 -3.96; Rh 0.00 0.00 -7.92; Rh -0.89 2.51 -5.23; Rh 0.89 -2.51 -5.23; Rh -2.23 0.63 -3.95; Rh 2.23 -0.63 -3.95; Rh 0.00 0.00 -2.59; Rh 1.34 1.90 -6.62; Rh -1.34 -1.90 -6.62; Rh -2.24 0.63 -6.62; Rh 2.24 -0.63 -6.62"}}], "run_times": ["rev-vdW-DF2 single points on a crystal at several volumes in VASP, 2 runs (1 to 2 atoms): 361 to 539 s each on 16 vCPUs (AMD EPYC).", "RPBE single points on a crystal at several volumes in VASP, 2 runs (1 to 2 atoms): 28 to 63 s each on 16 vCPUs (AMD EPYC, Intel Xeon).", "BEEF-vdW single points on a crystal at several volumes in VASP, 2 runs (1 to 2 atoms): 242 to 542 s each on 16 vCPUs (AMD EPYC, Intel Xeon).", "r²SCAN+rVV10 single points on a crystal at several volumes in VASP, 2 runs (1 to 2 atoms): 82 to 160 s each on 16 vCPUs (AMD EPYC).", "a search with the learned potential PET-MAD, 5 runs (48 atoms): 34 to 74 s each on 16 vCPUs (AMD EPYC, Intel Xeon).", "rev-vdW-DF2 relaxation of a slab in VASP, with the learned potential PET-MAD choosing the steps, 6 runs (48 atoms): 586 to 1,099 s each on 16 vCPUs (AMD EPYC, Intel Xeon).", "rev-vdW-DF2 single point on a slab in VASP, with Bader's charges by critic2, 5 runs (48 atoms): 473 to 949 s each on 16 vCPUs (AMD EPYC).", "RPBE, BEEF-vdW and r²SCAN+rVV10 single points on a slab in VASP, 5 runs (48 atoms): 1,880 to 4,787 s each on 16 vCPUs (AMD EPYC, Intel Xeon).", "rev-vdW-DF2 test for spin in VASP, 5 runs (48 atoms): 3,245 to 8,179 s each on 16 vCPUs (AMD EPYC, Intel Xeon)."]}